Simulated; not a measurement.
{"formula": "Sr3Ni2CmO8", "space_group": "Amm2", "property": "magnetic ground state among collinear orders", "method": {"name": "r²SCAN+U (U = 2.4 eV on Ni)", "program": "dft", "known_error": "On oxides and halides with a U in our tests, it told rightly whether a magnet has a net moment or is an antiferromagnet in 158 of 184, missed measured ordered moments by 0.3 μB on average, and gave an order to 10 of 11 that really have none."}, "notes": ["The moments are spins alone, and a site's is that within a sphere whose radius is about 0.4 of its atom's shortest bond.", "A label such as Ni1 counts that element's sites, in the structure's order.", "The values with spin–orbit coupling rest on a further run, with no atom moved and the spins started along c. All the others leave it out.", "The polarisation is averaged over about 0.1 eV.", "Nearly all the compounds of Cm from which the hull is built are copies of like elements' compounds, so a missing competing phase is likelier than usual."], "caution": "Some of these results are doubtful; see the notes after them.", "values": {"magnetic_order": "ferromagnetic", "kind_of_order_is_decided_in_this_method": true, "net_moment_μB_per_formula_unit": 8.0, "magnetisation_T": 0.53, "site_moments_μB": {"Ni1": 0.84, "Ni2": 0.98, "Cm": 6.41, "O1": -0.1, "O2": -0.08, "O3": -0.12, "O4": -0.07, "O5": -0.11}, "spin_polarisation_at_fermi_level_percent": 100, "whole_band_gap_of_the_insulating_spin_eV": 1.85, "with_spin_orbit": {"sizes_of_spin_moments_μB": {"Ni": {"from": 0.85, "to": 1.0}, "Cm": 6.18}, "net_spin_moment_μB_per_formula_unit": 7.83}, "without_it_on_the_same_k_points": {"sizes_of_spin_moments_μB": {"Ni": {"from": 0.85, "to": 0.98}, "Cm": 6.41}, "net_spin_moment_μB_per_formula_unit": 8.0}, "list_of_orders": [{"order": "parallel spins", "energy_meV_per_magnetic_atom": 0}, {"order": "spins opposed in none of the Cm–Ni1 pairs at 3.16 Å, none of the Cm–Ni2 pairs at 3.18 Å, none of the Ni1–Ni2 pairs at 3.81 Å, all of the Cm–Ni2 pairs at 4.40 Å and none of the Cm–Cm pairs at 5.39 Å", "energy_meV_per_magnetic_atom": 6.1}, {"order": "spins opposed in all of the Cm–Ni1 pairs at 3.16 Å, all of the Cm–Ni2 pairs at 3.18 Å, none of the Ni1–Ni2 pairs at 3.81 Å, none of the Cm–Ni2 pairs at 4.40 Å and none of the Cm–Cm pairs at 5.39 Å", "energy_meV_per_magnetic_atom": 9.4}, {"order": "Cm opposed to Ni (spins opposed in all of the Cm–Ni1 pairs at 3.16 Å, all of the Cm–Ni2 pairs at 3.18 Å, none of the Ni1–Ni2 pairs at 3.81 Å, all of the Cm–Ni2 pairs at 4.40 Å and none of the Cm–Cm pairs at 5.39 Å)", "energy_meV_per_magnetic_atom": 15.7}]}, "structure": {"cell": {"a": 5.385, "b": 5.386, "c": 12.182}, "sites": [["Sr", "2a", 0, 0, 0], ["Sr", "2a", 0, 0, 0.2827], ["Sr", "2b", 0.5, 0, 0.4957], ["Ni", "2a", 0, 0, 0.6386], ["Ni", "2b", 0.5, 0, 0.1363], ["Cm", "2b", 0.5, 0, 0.7749], ["O", "2a", 0, 0, 0.4829], ["O", "2a", 0, 0, 0.7988], ["O", "2b", 0.5, 0, 0.2956], ["O", "2b", 0.5, 0, 0.9708], ["O", "8f", 0.257, 0.2425, 0.6448]], "relaxed_in": "r²SCAN+U (U = 2.4 eV on Ni)", "starting_structure": "a guess, made by putting other elements into another crystal's structure, with its cell estimated from like compounds, by learned potentials and a fit to DFT's volumes"}, "ground_state": {"method": "r²SCAN+U", "program": "dft", "energy_above_hull_meV_per_atom": 13}, "notes_on_the_results": {"notes": ["By their coarse meshes of k-points, the list's energies can be several meV off.", "The pairs that O bridges at over 140° are Ni–O–Ni at 3.81 Å (174°); Cm–O–Ni at 4.40 Å (180°); and Cm–O–Cm at 5.39 Å (168 to 169°).", "This is the lowest state found from 19 collinear starts. The list's distances and energies, per Ni or Cm atom, are from rougher runs with fewer k-points, on the structure relaxed from parallel spins. With the full k-points, and relaxed only where that promised a gain, the best other state lies 7.0 meV per Ni or Cm atom higher. The list leaves out further states, from +54 up.", "The electrons with a U may settle in several states, and this is the lowest that a search found in this cell.", "It is a half-metal, with its gap in the minority spin.", "The crystal comes out as a metal with its U, which suits insulators: a U favours moments, and an order of charges or orbitals that would open a gap can be missed.", "Spin–orbit coupling takes the ground state's density of states at the Fermi level from 0.11 to 0.23 per eV per atom."]}}